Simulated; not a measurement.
{"formula": "LaPtSi3", "space_group": "I4mm", "property": "relaxed structure and formation energy", "method": {"name": "r²SCAN", "program": "dft", "known_error": "On alloys and other crystals with few anions or none in our tests, it missed measured formation enthalpies by 0.05 eV per atom and volumes by 1.5% on average. Its competing phases and elements may have used one too. Put on one zero, their energies agreed within 0.13 meV per atom in nine of ten, but about one magnetic run in fifty ended in another state."}, "notes": ["A learned potential took the relaxation's first steps, and DFT finished it. No distortion of lower symmetry was looked for, except any that an order of spins or orbitals brings, so the crystal may be unstable against one.", "The values with spin–orbit coupling rest on a further run, with no atom moved. All the others leave it out.", "The hull is built from a list of measured and predicted phases of these elements, in the same method. Most of those were relaxed by a learned potential and then loosely by DFT, which in a few left the potential's cell as it was.", "In our tests the cohesive energies of 22 transition metals missed by 0.4 eV per atom on average, and a compound carries its elements' errors in proportion.", "The states at the Fermi level are averaged over about 0.1 eV.", "A label such as Si1 counts that element's sites, in the structure's order.", "The formation energy is relative to double hcp La, fcc Pt and diamond Si.", "Our list of phases has no other structure of this formula, so none was compared."], "structure": {"cell": {"a": 4.357, "c": 9.681}, "sites": [["La", "2a", 0, 0, 0], ["Pt", "2a", 0, 0, 0.3495], ["Si", "2a", 0, 0, 0.6014], ["Si", "4b", 0, 0.5, 0.2383]], "relaxed_in": "r²SCAN", "before_relaxation": {"source": "a calculated one from the Alexandria database", "space_group": "I4mm", "cell": {"a": 4.379, "c": 9.649}, "sites": [["La", "2a", 0, 0, 0], ["Pt", "2a", 0, 0, 0.3509], ["Si", "2a", 0, 0, 0.6043], ["Si", "4b", 0, 0.5, 0.2379]]}}, "values": {"formation_energy_eV_per_atom": -0.882, "energy_above_hull_meV_per_atom": 0, "cohesive_energy_eV_per_atom": 5.61, "band_gap_eV": 0.0, "states_at_fermi_level_per_eV_per_atom": 0.25, "unenhanced_sommerfeld_coefficient_mJ_per_K2_per_mol_of_atoms": 0.6, "density_g_per_cm3": 7.56, "volume_Å3_per_atom": 18.38, "magnetic_order": "none", "formation_energy_with_spin_orbit_eV_per_atom": -0.88, "band_gap_with_spin_orbit_eV": 0.0, "states_at_fermi_level_with_spin_orbit_per_eV_per_atom": 0.26, "dimensions_of_bonding": 3, "is_polar": true, "nearest_neighbours_Å": {"Pt–Si": 2.43, "La–Si": 3.17}, "neighbours": {"La": "12 Si (4 at 3.17, 4 at 3.23 and 4 at 3.34 Å) and 5 Pt (1 at 3.38 and 4 at 3.41 Å) [1 more Si at 3.86 Å]", "Pt": "5 Si (4 at 2.43 and 1 at 2.44 Å) and 5 La (1 at 3.38 and 4 at 3.41 Å)", "Si1": "1 Pt at 2.44 Å, 4 Si at 2.55 Å and 4 La at 3.23 Å [1 more La at 3.86 Å]", "Si2": "2 Pt at 2.43 Å, 2 Si at 2.55 Å and 4 La (2 at 3.17 and 2 at 3.34 Å) [4 more Si at 3.08 Å]"}, "lowest_mixture_of_other_formulas": [{"formula": "LaPtSi2", "space_group": "Cmcm", "share_of_atoms": 0.8, "formation_energy_eV_per_atom": -1.101, "structure_is_from": "the Materials Project"}, {"formula": "Si", "share_of_atoms": 0.2}], "energy_above_that_mixture_meV_per_atom": -1}, "notes_on_the_results": {"notes": ["The relaxed crystal is itself among the listed phases, one built by analogy with a form of CePtSi₃.", "No lower state came from starting with parallel spins."]}, "run_times": {"relaxation_and_ground_state": ["The learned potential PET-MAD, first guess at the structure, which DFT may not use (5 atoms): 15 s on 4 vCPUs (Intel Xeon).", "r²SCAN single point, 5 runs (5 atoms): from 8 s (400 k-points, light settings) to 13 s (972 k-points) on 4 vCPUs (AMD EPYC), summing to 51 s.", "r²SCAN relaxation, 2 runs (5 atoms): 16 s (400 k-points, 6 steps) and 27 s (972 k-points, 5 steps) on 4 vCPUs (AMD EPYC).", "r²SCAN single point with band energies (5 atoms, 512 k-points, bands at 210 k-points): 20 s on 4 vCPUs (AMD EPYC).", "r²SCAN single point with density of states (5 atoms, 243 k-points, 1,944-point k-mesh for the density of states): 14 s on 4 vCPUs (AMD EPYC).", "r²SCAN+SOC single point with density of states (5 atoms, 243 k-points, 1,944-point k-mesh for the density of states): 11 s on 16 vCPUs (AMD EPYC).", "Together these used 12 vCPU-minutes."]}}